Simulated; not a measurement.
{"step": "Ru(C2H5)Cp(CO)2* + H* → Ru(C2H5)(CO)2* + CpH*", "abbreviations": {"CpH": "cyclopentadiene, C5H6", "Cp": "cyclopentadienyl, C5H5"}, "face": "Ru(0001)", "about": "Part of a network of reactions for the thermal atomic layer deposition of Ru on itself. The slab was cut from the crystal at rev-vdW-DF2's lattice (a = 2.711, c = 4.276 Å), and is 6.4 Å thick, with its lowest 50% of atoms held. In rev-vdW-DF2's tests of this slab with Cl, CO and an adatom, a finer k-mesh than the energies' moved an energy of adsorption by up to 0.01 eV (0.5%), a wider cell (where the site was the same) by 0.01 eV (0.6%), and more held layers by 0.07 eV (3.3%), where the percentages are of those energies' mean size.", "method": "Plane-wave PAW DFT in our DFT code. rev-vdW-DF2 made the structures and vibrations, from starts that learned potentials proposed, and r²SCAN+rVV10, optB88-vdW and RPBE are single points on those structures. optB88-vdW is close kin to rev-vdW-DF2, so their agreement shows little, and RPBE has no dispersion, so it binds large fragments too weakly. A star marks what is adsorbed. Each fragment is alone in its cell on a clean face, where a film that grows is crowded and rough. Energies are electronic, with no zero-point energy unless they say so. The slab is Ru100, with its lowest 50 atoms held, in a cell of 1.59 nm² by 25 Å, with a dipole correction. Its k-mesh is 2×2 shifted for structures and 3×3 shifted for energies, which are extrapolated from a Gaussian smearing of 0.2 eV. Each energy had a search for lower electronic states. rev-vdW-DF2's also tested for a magnet, and the other methods have spin only where it found one. Wavenumbers are with the slab held still, so by the reduced mass the stretch of a bond to one of its atoms is too low, by up to about half where that atom is much the lighter. Reactants and products are each at their lowest found, and apart, from runs that aren't among those timed here. For a metal complex that any cycle doses, a whole silane, H2, O2, O3 and N2O, that is only among the forms in which it lands from the gas. Atoms count as bonded within 1.22 times the sum of their covalent radii plus 0.1 Å, and hollows of different stacking aren't told apart.", "search": "The learned potential PET-MAD began 64 scans, and refined the lowest. Another learned potential climbed from 32 copies of the lowest tops. DFT tried 2 of the lowest paths, and a lower one may exist. Moves between sites and conformers are taken to be faster than the step. One calculator jumped between all these structures, which is the likely cause of any warning on its trajectory's energy.", "known_errors": ["Against 15 barriers of small molecules on Ru, Rh, Ir and NiAl, derived from measurements (three are those of functionals that match molecular beams, one of them RPBE), the mean absolute error was 0.41 eV (46% of the mean size) in rev-vdW-DF2, 0.50 (55%) in r²SCAN+rVV10, 0.35 (39%) in optB88-vdW and 0.16 (18%) in RPBE. On average rev-vdW-DF2 put the 7 from the gas 0.56 eV (77%) too low, the 5 splittings on the surface 0.29 eV (31%) too low and the 3 recombinations 0.28 eV (22%) too high. In rev-vdW-DF2, 29 differences between them of over 0.2 eV (0.87 on average) were 58% off, and 86% had the right sign. So rev-vdW-DF2 missed our pass mark (0.2 eV and 25%, with differences under 50% off and 85% right in sign). RPBE met it. Trends between faces are barely tested. No measured case had a halogen, a precursor or a large ligand, or was on Mo or a silicide.", "In all 26 whole reactions that were checked against tabulated enthalpies (of metal halides, carbonyls and RuO₄), all four methods put the way from the gaseous precursor to the film too far uphill, by a mean 1.6 to 1.9 eV a molecule (47% to 57% of the mean size). Their spread doesn't show this error, and how it's shared among the steps is unknown.", "A random 162 steps were searched again on PET-MAD alone, about three times as hard and from another seed. In rev-vdW-DF2 its top was over 0.1 eV lower (about 14% of a typical barrier) in 24, and that much higher in 11. Only 10 of the lower ones were converged saddles that lead to the products, and those were at most 0.5 eV lower.", "As a test of the program alone, VASP made r²SCAN+rVV10 single points on the same structures for 1099 steps of smaller fragments without spin. Its barriers differed from our DFT code's by a mean 0.004 eV (0.6% of their mean size), and by at most 0.03."], "outcome": "On the lowest proposed path DFT couldn't converge this step's saddle, so the barrier is only an estimate, which may be too high or too low. The top is no stationary point: DFT relaxed it with its reacting coordinates held where PET-MAD's path was highest, and with springs on any other bond within the adsorbate that was about to part. Its distances from the slab were held too, as a first relaxation slid away from that point or was otherwise unsound. ", "reaction_energy_eV": {"rev-vdW-DF2": -0.58, "r²SCAN+rVV10": -0.59, "optB88-vdW": -0.62, "RPBE": -0.7, "range": "0.12 eV, 19% of their mean size (0.04 eV without RPBE)", "signs": "agree"}, "in_rev-vdW-DF2": {"apart": {"Ru(C2H5)Cp(CO)2*": "Ru to 3 Ru; C to 3 Ru (×2); O to 1 Ru (×2)", "H*": "H to 3 Ru", "Ru(C2H5)(CO)2*": "Ru to 3 Ru; C to 1 Ru (×2)", "CpH*": "C to 1 Ru (×4); H to 1 Ru"}, "at_the_top": {"bonds_to_the_slab_Å": {"Ru1–Ru(s)": [2.45, 2.57, 2.98], "C13–Ru(s)": [2.27], "C15–Ru(s)": [2.14, 2.37, 2.49], "H16–Ru(s)": [1.85], "C17–Ru(s)": [2.24], "C19–Ru(s)": [2.01, 2.3, 2.54], "O20–Ru(s)": [2.24], "C21–Ru(s)": [2.02, 2.27, 2.34], "O22–Ru(s)": [2.27], "H23–Ru(s)": [1.72, 1.89]}, "own_bonds_Å": {"Ru1–C2": 2.09, "C2–C5": 1.52, "C9–C11": 1.37, "C11–C13": 1.45, "C13–C15": 1.46, "C15–H16": 1.19, "C9–C17": 1.45, "C15–C17": 1.48, "Ru1–C19": 1.94, "C19–O20": 1.25, "Ru1–C21": 2.05, "C21–O22": 1.25}, "bader_charge_e": -1.37, "bader_charges_e": {"Ru1": 0.54, "C2": -0.19, "C5": 0.02, "C9": -0.03, "C11": -0.05, "C13": -0.13, "C15": -0.24, "C17": -0.13, "C19": 0.46, "O20": -1.07, "C21": 0.41, "O22": -1.07}, "work_function_eV": {"clean": 5.29, "with_it": 4.68}, "d_band_centre_of_the_bonded_atoms_when_clean_eV": -1.46, "largest_move_of_a_slab_atom_Å": 0.15, "wavenumbers_cm-1": "74i 29i 32 54 82 98 117 121 131 151 165 170 191 195 206 236 252 255 276 296 324 383 432 449 485 529 560 575 621 698 725 743 774 784 813 827 844 888 901 952 965 1014 1032 1079 1096 1143 1180 1204 1250 1310 1339 1347 1384 1416 1422 1422 1426 1440 1464 2124 2849 2884 2939 2980 3015 3022 3046 3091 3125"}}, "notes": ["Whatever has over nine atoms other than H is in a wider cell than the rest. Each energy is taken against its own cell's clean slab."], "run_times": ["a search for a fragment's poses with the learned potential PET-MAD (122 atoms): 853 s on 16 vCPUs (AMD EPYC).", "a search for a step's saddles with the learned potential PET-MAD, 2 runs (123 atoms): 4,788 to 4,809 s each on 16 vCPUs (AMD EPYC).", "rev-vdW-DF2 search for a saddle and its ends in our DFT code, with the learned potential PET-MAD choosing the steps (123 atoms): 15,586 s on 16 vCPUs (AMD EPYC).", "rev-vdW-DF2 relaxation of a slab in our DFT code (100 atoms): 82 s on 16 vCPUs (AMD EPYC).", "rev-vdW-DF2 single point on a slab in our DFT code, with a search for lower electronic states, 3 runs (100 to 123 atoms): 47 to 885 s each on 16 vCPUs (AMD EPYC).", "r²SCAN+rVV10 single point on a slab in our DFT code, with a search for lower electronic states, 2 runs (100 to 123 atoms): 266 to 527 s each on 16 vCPUs (AMD EPYC).", "optB88-vdW single point on a slab in our DFT code, with a search for lower electronic states, 2 runs (100 to 123 atoms): 78 to 187 s each on 16 vCPUs (AMD EPYC, Intel Xeon).", "RPBE single point on a slab in our DFT code, with a search for lower electronic states, 2 runs (100 to 123 atoms): 54 to 130 s each on 16 vCPUs (AMD EPYC, Intel Xeon).", "searches for saddles and their ends with a learned potential, and not DFT (123 atoms): 46 s on one shared H100.", "rev-vdW-DF2 relaxation of a held top in our DFT code, with the learned potential PET-MAD choosing the steps (123 atoms): 487 s on 16 vCPUs (Intel Xeon).", "rev-vdW-DF2 force constants of an adsorbate by finite differences in our DFT code, 4 runs (123 atoms): 1,185 to 1,502 s each on 16 vCPUs (AMD EPYC)."]}